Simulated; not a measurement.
{"formula": "TiNbAuAl", "space_group": "Pmmm", "property": "plasma frequency and Fermi velocity", "method": {"name": "r²SCAN", "program": "The DFT code and BoltzTraP2 26.3.1", "known_error": "In our tests on 28 metals, its plasma frequencies missed the measured ones by 13% in the median and were mostly too high, most of all in the magnets Fe and FeSn, at 1.7 and 2.6 times the measured."}, "notes": ["BoltzTraP2 interpolated the bands from 672 irreducible k-points. The sums over the Fermi surface are at 300 K, without spin–orbit coupling. The plasma frequency is Drude's, unscreened. All electrons are taken to have one mean free path λ, which isn't calculated. Correlations that make electrons heavier are left out.", "These are the figures of the magnetic order that is given, and can change much with that order."], "caution": "The crystal's structure or ground state is in some doubt; see the notes after the results.", "values": {"plasma_frequency_eV": 3.36, "rms_fermi_velocity_1e5_m_per_s": 3.19, "resistivity_times_mean_free_path_1e-16_ohm_m2": 16.1, "lowest_plasma_frequency_eV": 3.05, "highest_plasma_frequency_eV": 3.85, "resistivity_times_mean_free_path_along_best_axis_1e-16_ohm_m2": 13.9, "resistivity_times_mean_free_path_along_worst_axis_1e-16_ohm_m2": 19.3}, "structure": {"cell": {"a": 3.796, "b": 4.113, "c": 4.24}, "sites": [["Ti", "1a", 0, 0, 0], ["Nb", "1f", 0.5, 0.5, 0], ["Au", "1d", 0.5, 0, 0.5], ["Al", "1g", 0, 0.5, 0.5]], "relaxed_in": "r²SCAN", "starting_structure": "a calculated one from the Alexandria database"}, "ground_state": {"method": "r²SCAN", "program": "dft", "energy_above_hull_meV_per_atom": 48, "magnetic_order": "antiferromagnetic"}, "notes_on_the_results": {"notes": ["The plasma frequency is 3.85 eV along b, 3.13 along a and 3.05 along c, with a root mean square of 3.36. On their own k-mesh, these sums have 0.70 states per eV and atom at the Fermi level.", "The resistivity times λ is 13.9 × 10⁻¹⁶ Ω m² along b, 16.1 along c and 19.3 along a, with a harmonic mean of 16.1.", "The remaining notes are on the crystal's structure and ground state.", "DFT often gives a metal weak moments that the real one lacks, so this one's may not be real."]}, "run_times": {"this_property": ["r²SCAN single point with band energies, 5 runs (8 atoms, 1,584 k-points, spin-polarised): from 27 s (bands at 252 k-points) to 33 s (bands at 320 k-points) on 16 vCPUs (AMD EPYC), summing to 2.5 min.", "BoltzTraP2, band interpolation and Boltzmann transport, 3 runs (8 atoms, 18 bands): from 7 s (105 irreducible k-points) to 11 s (672 irreducible k-points) on 4 vCPUs (AMD EPYC), summing to 26 s.", "Together these used 41 vCPU-minutes."]}}